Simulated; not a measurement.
{"subject": "A step of wet etching: the Sc–N bond of Sc(OH)₂(H₂O)–NHSc(OH)₂(H₂O), attacked in water by HF, with 3 further water molecules", "context": "The cluster is a free molecule that stands for one site of ScN, with no lattice to hold it. A metal starts with at most four neighbours here, fewer than it has in many solids, and so may react far more easily than its film. Its levels include its uptake of water, which is taken to be fast, so they aren't like for like with a nonmetal's. It can take up only the case's own few waters, which it shares with any second metal, so it may still have too few. The etchant is met in dilute HF. Clusters and etchants are crossed systematically, so this needn't be a workable etch, and one step's rate isn't a film's etch rate.", "cluster_smiles": "[OH][Sc]([OH])(<-[OH2])[NH:2][Sc:1]([OH])([OH])<-[OH2]", "etchant_smiles": "[FH:3]", "numbered_atoms": "1 is the centre, 2 leaves it, and 3 or an atom like it attacks. Protons on N, O, S and halogens are free to move, so the names are of the starting forms.", "total_charge": 0, "method": {"search": "A learned potential (OrbMol-v2), with a correction for the solvent that we fitted to DFT, searched at random for the complexes, intermediates and saddles, with protons passing directly or by way of the other molecules. It kept only paths on which the named etchant breaks the named bond, though a water may bind the centre too, and which leave the cluster's other bonds whole. So an attack by another of the molecules, on another bond or on a capping group may be faster. It also left out structures with a further bridge to a metal, which can be much lower. Most of that search ran on a quicker network that we taught to copy the potential, which then refined the lowest. A second search tried more of the waters on each metal, and other ways of sharing them and their protons, at the minima and saddles of the likelier paths, and a third did so again at those that then seemed to decide the barrier. DFT converged those that seemed clearly lower, and ωB97M-V chose among them. B3LYP-D4 binds each of a metal's ligands about 10 kJ/mol more weakly than ωB97M-V. That, and its liking for H₃O⁺, were then allowed for in choosing those forms, the paths and the side wells. All structures are closed shells, so no path by way of radicals, or of the solid's own electrons and holes, was searched.", "structures_and_vibrations": "B3LYP-D4 in PySCF, in a C-PCM continuum of water with SMD's radii (but at least 2 Å for metals), then converged the lowest candidates, followed each saddle downhill to both its ends by relaxations in short steps, and gave the vibrations, by differences of its forces. Its basis is def2-SVP on H to F, and def2-TZVP on heavier atoms without the main groups' f functions, with diffuse functions on N, chalcogens and halogens. Every structure, vibration and energy here is from DFT or beyond. ", "energies": "Final energies are single points by PySCF, in the def2-TZVPD basis with density fitting, in SMD's continuum of water at 25 °C, with SMD18's radii for Br and I and at least 2 Å for each metal. Elements past Kr have def2's scalar-relativistic core potentials, and there is no other relativity, no spin–orbit coupling and no counterpoise correction. The second continuum is C-PCM, with 1.2 times the van der Waals radii (1.32 Å for H, and at least 2.4 Å for metals) and no surface tensions. The values in a vacuum are on the same structures. There most ions with two or more negative charges don't bind their last electrons, which only the basis holds in. CCSD(T) is a composite estimate of its basis limit in a vacuum, with ωB97M-V's solvation energy added: Hartree–Fock in quadruple zeta, MP2's correlation extrapolated from triple and quadruple zeta (both by PySCF), and Psi4's DLPNO-CCSD(T) less its local MP2 in triple zeta, with its normal cut-offs, but for a tight one on pairs and looser ones on triples. The bases are jun-cc-pV(n+d)Z for H, B to F and Al to Cl, cc-pwCVnZ for the d block, and aug-cc-pwCVnZ less its highest diffuse shell for the heavier p block, with core potentials from Cu on. The d block's outer cores and the heavier p block's d shells are correlated, and other cores are frozen. On 14 small reactions of ours, the local approximation was 0.014 eV (0.6% of their mean size) from canonical CCSD(T) on average, and at most 0.04 eV (3%), and bound every complex a little too weakly.", "charges_and_bond_orders": "Charges, Wiberg's bond orders (both in intrinsic atomic orbitals) and frontier levels are ωB97M-V's in SMD. Atoms are numbered by their lines in that point's own structure, and angles are in degrees.", "free_energies": "A free energy adds to each method's energy the zero-point and thermal terms of a rigid rotor and harmonic oscillator, with Grimme's free-rotor entropy for soft modes, at 1 mol/L. Each state is the lowest arrangement that was found for it, with no symmetry number or entropy of conformers, so values are for one bond. Changes of conformer and of hydrogen bonds, the moves of protons away from an intermediate's centre or within the reactants' and products' complexes, and a metal's uptake of water are all taken to be fast.", "barriers_and_rates": "The barrier is the largest rise in free energy along the path, from the separate reactants, their complex, or any intermediate that is reached before that rise's top. B3LYP-D4, with estimated thermal terms, judges which minima off the path are so reached. But where such a minimum seemed deep enough to raise the barrier, and its way in lay within about 30 kJ/mol of that top, ωB97M-V at 25 °C settles it for all methods. Every method's barrier is along the path that is lowest by ωB97M-V, which needn't be its own lowest. Rates are Eyring's, with no tunnelling or recrossing. The continuum is that of pure water at 25 °C at every temperature, which is a rough stand-in for a hot or concentrated bath, and its own entropy is counted in the energy. Bringing molecules together costs a gas's entropy here, so a barrier from the separate reactants probably grows too fast with temperature, by roughly 15 kJ/mol in 100 K, and these rates give no reliable activation energy."}, "known_errors": "These calculations missed their check against measurements, in every method. On 31 measured rates of molecules in water, ωB97M-V's barriers are 13 kJ/mol (17%) off on average, which is over a hundredfold in rate. It orders 49 of 53 clearly different pairs of molecules' rates rightly, but its differences are about as far off as the measured ones are large. Against 19 etch rates of Si, Ge and their compounds, each taken as one site's barrier, it's 27 kJ/mol (30%) off, and orders only 16 of 21 clear pairs rightly, so it doesn't predict selectivities. Its 22 activation energies are 30 kJ/mol (51%) too low on average. No molecule tested an oxidation, fluoride's attack on Si, or any bond of Si or Ge but Si–O, and nothing tested HfO₂, ZrO₂, a low-k film or any III–V compound but AlN. For metals, ωB97M-V's barriers are 15 kJ/mol (29%) too low on average for eight exchanges on dissolved Al and Ga. Against nine etch rates of metals' oxides they are 44 (54%) too low, and order only 8 of 14 clear pairs rightly. In our own tests, three new searches in place of the one, with an earlier and less thorough way of following them up, moved 102 barriers by 4 kJ/mol (6%) on average, 13 of them by over 10, and by at most 26. Converging and vibrating the structures again in a triple-zeta basis on every atom moved 21 smaller cases' barriers by 1.2 kJ/mol (1.4%) on average, and by at most 4. The forces leave out the grid's response. Adding it, on a finer grid, moved 34 structures' free energies by 0.3 kJ/mol on average (0.4% of a typical barrier), and by at most 3.", "separate_reactants": {"about": "The zero of every level is the cluster alone at 1 mol/L, and the etchant together with its waters at 1 mol/L, each in the continuum. The cluster's form has NH₂(Sc)(Sc) and OH(Sc) in place of the named form's NH(Sc)(Sc) and OH₂(Sc), since none was found that is clearly lower by ωB97M-V. Its metal has taken up no more water there, so the other levels include any that it then binds.", "cluster": {"centre": "Sc6", "centre's_charge": 1.43, "centre's_neighbours": [{"atoms": "Sc6–N5", "group": "NH₂(Sc), which leaves", "length_ang": 2.185, "bond_order": 0.46, "charge": -1.04, "hydrogen_bonds_accepted": 0}, {"atoms": "Sc6–O7", "group": "OH", "length_ang": 1.953, "bond_order": 0.78, "charge": -0.93, "hydrogen_bonds_accepted": 0, "angle_from_the_leaving_atom": 105}, {"atoms": "Sc6–O8", "group": "OH", "length_ang": 2.018, "bond_order": 0.6, "charge": -0.88, "hydrogen_bonds_accepted": 1, "angle_from_the_leaving_atom": 102}, {"atoms": "Sc6–O9", "group": "OH", "length_ang": 1.95, "bond_order": 0.81, "charge": -0.91, "hydrogen_bonds_accepted": 0, "angle_from_the_leaving_atom": 110}], "highest_filled_eV": -10.562, "lowest_empty_eV": 0.489}, "etchant_with_its_waters": {"molecules": "HF + 3 H₂O", "highest_filled_eV": -11.694}}, "mechanism": "binding first: the metal takes a new group, beside its waters or in place of one, and the bond breaks afterwards", "lowest_path_found": [{"point": "the reactants' complex", "molecules": "Sc₂H₁₆NO₉⁺ + F⁻", "free_energy_at_25_C_kJ_per_mol": {"ωB97M-V": -94.3, "PBE0-D3(BJ)": -75.6, "r²SCAN-D4": -91.4, "LC-ωPBE-D3(BJ)": -86.1, "ωB97M-V in C-PCM": -113.0}, "energy_without_thermal_terms_by_ωB97M-V_kJ_per_mol": -181.2, "centre": "Sc6", "centre's_charge": 1.34, "centre's_neighbours": [{"atoms": "Sc6–N5", "group": "NH₂(Sc), which leaves", "length_ang": 2.218, "bond_order": 0.45, "charge": -1.01, "hydrogen_bonds_accepted": 0}, {"atoms": "Sc6–O7", "group": "OH", "length_ang": 2.029, "bond_order": 0.62, "charge": -0.87, "hydrogen_bonds_accepted": 1, "angle_from_the_leaving_atom": 89}, {"atoms": "Sc6–O8", "group": "OH", "length_ang": 1.971, "bond_order": 0.79, "charge": -0.91, "hydrogen_bonds_accepted": 0, "angle_from_the_leaving_atom": 101}, {"atoms": "Sc6–O9", "group": "OH₂", "length_ang": 2.27, "bond_order": 0.29, "charge": -0.74, "hydrogen_bonds_accepted": 0, "angle_from_the_leaving_atom": 87}, {"atoms": "Sc6–O11", "group": "OH₂", "length_ang": 2.273, "bond_order": 0.28, "charge": -0.7, "hydrogen_bonds_accepted": 0, "angle_from_the_leaving_atom": 169}, {"atoms": "Sc6–O12", "group": "OH₂", "length_ang": 2.253, "bond_order": 0.29, "charge": -0.77, "hydrogen_bonds_accepted": 0, "angle_from_the_leaving_atom": 92}]}, {"point": "saddle 1", "what": "Between the two ends of its descents, Sc6–F10 forms.", "unstable_mode_per_cm": "126i", "that_mode_mostly_changes": ["Sc6–F10"], "free_energy_at_25_C_kJ_per_mol": {"ωB97M-V": -65.4, "PBE0-D3(BJ)": -41.5, "r²SCAN-D4": -62.6, "LC-ωPBE-D3(BJ)": -54.2, "ωB97M-V in C-PCM": -79.4}, "energy_without_thermal_terms_by_ωB97M-V_kJ_per_mol": -157.1, "centre": "Sc6", "centre's_charge": 1.41, "centre's_neighbours": [{"atoms": "Sc6–N5", "group": "NH₂(Sc), which leaves", "length_ang": 2.182, "bond_order": 0.46, "charge": -1.01, "hydrogen_bonds_accepted": 0}, {"atoms": "Sc6–O4", "group": "OH", "length_ang": 1.98, "bond_order": 0.76, "charge": -0.92, "hydrogen_bonds_accepted": 0, "angle_from_the_leaving_atom": 128}, {"atoms": "Sc6–O7", "group": "OH₂", "length_ang": 2.228, "bond_order": 0.32, "charge": -0.74, "hydrogen_bonds_accepted": 0, "angle_from_the_leaving_atom": 93}, {"atoms": "Sc6–O8", "group": "OH", "length_ang": 2.009, "bond_order": 0.62, "charge": -0.9, "hydrogen_bonds_accepted": 1, "angle_from_the_leaving_atom": 117}, {"atoms": "Sc6–F10", "group": "F", "length_ang": 2.729, "bond_order": 0.12, "charge": -0.69, "hydrogen_bonds_accepted": 2, "angle_from_the_leaving_atom": 74}, {"atoms": "Sc6–O11", "group": "OH₂", "length_ang": 2.233, "bond_order": 0.33, "charge": -0.74, "hydrogen_bonds_accepted": 0, "angle_from_the_leaving_atom": 78}]}, {"point": "intermediate 1", "what": "an intermediate with the bond whole, and a new group other than water on the metal", "molecules": "Sc₂H₁₆NO₉F", "free_energy_at_25_C_kJ_per_mol": {"ωB97M-V": -124.5, "PBE0-D3(BJ)": -94.1, "r²SCAN-D4": -114.2, "LC-ωPBE-D3(BJ)": -112.2, "ωB97M-V in C-PCM": -146.3}, "energy_without_thermal_terms_by_ωB97M-V_kJ_per_mol": -195.5, "centre": "Sc6", "centre's_charge": 1.37, "centre's_neighbours": [{"atoms": "Sc6–N5", "group": "NH₂(Sc), which leaves", "length_ang": 2.192, "bond_order": 0.48, "charge": -1.0, "hydrogen_bonds_accepted": 0}, {"atoms": "Sc6–O4", "group": "OH", "length_ang": 1.992, "bond_order": 0.74, "charge": -0.94, "hydrogen_bonds_accepted": 0, "angle_from_the_leaving_atom": 100}, {"atoms": "Sc6–O7", "group": "OH₂", "length_ang": 2.227, "bond_order": 0.3, "charge": -0.76, "hydrogen_bonds_accepted": 0, "angle_from_the_leaving_atom": 87}, {"atoms": "Sc6–O8", "group": "OH₂", "length_ang": 2.242, "bond_order": 0.29, "charge": -0.77, "hydrogen_bonds_accepted": 0, "angle_from_the_leaving_atom": 91}, {"atoms": "Sc6–F10", "group": "F", "length_ang": 1.953, "bond_order": 0.62, "charge": -0.64, "hydrogen_bonds_accepted": 0, "angle_from_the_leaving_atom": 97}, {"atoms": "Sc6–O11", "group": "OH₂", "length_ang": 2.296, "bond_order": 0.27, "charge": -0.71, "hydrogen_bonds_accepted": 0, "angle_from_the_leaving_atom": 166}]}, {"point": "saddle 2", "what": "Between the two ends of its descents, Sc6–N5 breaks and H27 moves from O7 to N5.", "unstable_mode_per_cm": "314i", "that_mode_mostly_changes": ["N5–H27", "O7–H27"], "free_energy_at_25_C_kJ_per_mol": {"ωB97M-V": -66.7, "PBE0-D3(BJ)": -49.1, "r²SCAN-D4": -74.5, "LC-ωPBE-D3(BJ)": -58.2, "ωB97M-V in C-PCM": -83.4}, "energy_without_thermal_terms_by_ωB97M-V_kJ_per_mol": -155.1, "centre": "Sc6", "centre's_charge": 1.42, "centre's_neighbours": [{"atoms": "Sc6–N5", "group": "NH₂(Sc), which leaves", "length_ang": 2.837, "bond_order": 0.13, "charge": -0.97, "hydrogen_bonds_accepted": 1}, {"atoms": "Sc6–O7", "group": "OH₂", "length_ang": 2.226, "bond_order": 0.3, "charge": -0.8, "hydrogen_bonds_accepted": 0, "angle_from_the_leaving_atom": 59}, {"atoms": "Sc6–O8", "group": "OH₂", "length_ang": 2.208, "bond_order": 0.32, "charge": -0.75, "hydrogen_bonds_accepted": 0, "angle_from_the_leaving_atom": 72}, {"atoms": "Sc6–O9", "group": "OH", "length_ang": 2.024, "bond_order": 0.6, "charge": -0.9, "hydrogen_bonds_accepted": 1, "angle_from_the_leaving_atom": 76}, {"atoms": "Sc6–F10", "group": "F", "length_ang": 1.924, "bond_order": 0.68, "charge": -0.6, "hydrogen_bonds_accepted": 0, "angle_from_the_leaving_atom": 149}, {"atoms": "Sc6–O11", "group": "OH", "length_ang": 2.039, "bond_order": 0.58, "charge": -0.89, "hydrogen_bonds_accepted": 1, "angle_from_the_leaving_atom": 112}], "other_changing_bonds": [{"atoms": "N5–H27", "length_ang": 1.483, "bond_order": 0.28}, {"atoms": "O7–H27", "length_ang": 1.089, "bond_order": 0.55}]}, {"point": "the products' complex", "molecules": "ScH₈O₅F + ScH₈NO₄", "free_energy_at_25_C_kJ_per_mol": {"ωB97M-V": -179.2, "PBE0-D3(BJ)": -157.6, "r²SCAN-D4": -176.3, "LC-ωPBE-D3(BJ)": -172.2, "ωB97M-V in C-PCM": -204.5}, "energy_without_thermal_terms_by_ωB97M-V_kJ_per_mol": -250.3, "centre": "Sc6", "centre's_charge": 1.37, "centre's_neighbours": [{"atoms": "Sc6–N5", "group": "NH₃(Sc), which leaves", "length_ang": 6.162, "bond_order": 0, "charge": -0.81, "hydrogen_bonds_accepted": 0}, {"atoms": "Sc6–O1", "group": "OH₂", "length_ang": 2.221, "bond_order": 0.31, "charge": -0.76, "hydrogen_bonds_accepted": 0}, {"atoms": "Sc6–O7", "group": "OH", "length_ang": 2.001, "bond_order": 0.7, "charge": -0.96, "hydrogen_bonds_accepted": 0}, {"atoms": "Sc6–O8", "group": "OH", "length_ang": 2.046, "bond_order": 0.57, "charge": -0.87, "hydrogen_bonds_accepted": 1}, {"atoms": "Sc6–O9", "group": "OH₂", "length_ang": 2.241, "bond_order": 0.3, "charge": -0.75, "hydrogen_bonds_accepted": 0}, {"atoms": "Sc6–F10", "group": "F", "length_ang": 1.955, "bond_order": 0.61, "charge": -0.64, "hydrogen_bonds_accepted": 0}, {"atoms": "Sc6–O11", "group": "OH₂", "length_ang": 2.307, "bond_order": 0.26, "charge": -0.71, "hydrogen_bonds_accepted": 0}]}], "barrier": {"at_25_C_kJ_per_mol": {"ωB97M-V": 57.9, "PBE0-D3(BJ)": 45.1, "r²SCAN-D4": 39.7, "LC-ωPBE-D3(BJ)": 54.0, "ωB97M-V in C-PCM": 62.8}, "range_over_the_methods_kJ_per_mol": 23.1, "that_range_as_percent_of_ωB97M-V's_barrier": 40, "by_ωB97M-V_it_runs": "from intermediate 1 to saddle 2", "its_parts_by_ωB97M-V_kJ_per_mol": {"energy_in_a_vacuum": 10.6, "the_continuum": 29.8, "zero_point_energy": 5.6, "thermal_enthalpy": -10.4, "minus_T_times_entropy": 22.3}, "the_same_rise_by_the_structures'_B3LYP-D4_kJ_per_mol": 50.9}, "rates": [{"celsius": 25, "barrier_by_ωB97M-V_kJ_per_mol": 57.9, "log10_of_the_rate_per_second_with_1_mol_per_L_of_etchant": {"ωB97M-V": 2.7, "PBE0-D3(BJ)": 4.9, "r²SCAN-D4": 5.8, "LC-ωPBE-D3(BJ)": 3.3, "ωB97M-V in C-PCM": 1.8}}, {"celsius": 80, "barrier_by_ωB97M-V_kJ_per_mol": 61.7, "log10_of_the_rate_per_second_with_1_mol_per_L_of_etchant": {"ωB97M-V": 3.7, "PBE0-D3(BJ)": 5.6, "r²SCAN-D4": 6.4, "LC-ωPBE-D3(BJ)": 4.3, "ωB97M-V in C-PCM": 3.0}}], "net_reaction": {"about": "That bond's reaction with the neutral reagent, between separate molecules in the continuum with no explicit water, each at 1 mol/L but for water, which is pure. The form of [OH][Sc]([OH])(<-[OH2])[NH][Sc]([OH])([OH])<-[OH2] that is used has NH₂(Sc)(Sc) and OH(Sc) in place of the named form's NH(Sc)(Sc) and OH₂(Sc), since none was found that is clearly lower by ωB97M-V. The form of [NH2][Sc]([OH])([OH])<-[OH2] that is used has NH₃(Sc) and OH(Sc) in place of the named form's NH₂(Sc) and OH₂(Sc), since none was found that is clearly lower by ωB97M-V. Against eight measured equilibria, ωB97M-V's net reactions are 28 kJ/mol (109%) too favourable for the four in which HF replaces a borate's OH, and 6 (47%) off on average for the rest. Against the NBS tables (Wagman et al., J. Phys. Chem. Ref. Data 11, Suppl. 2, 1982), ωB97M-V in SMD hydrates a lone HF 14 kJ/mol (43%) too weakly, and a water 4 kJ/mol (16%) too strongly, which by itself makes the side with HF too high.", "smiles": "F + [OH][Sc]([OH])(<-[OH2])[NH][Sc]([OH])([OH])<-[OH2] >> [NH2][Sc]([OH])([OH])<-[OH2] + [OH][Sc]([OH])(<-[OH2])[F]", "free_energy_at_25_C_kJ_per_mol": {"ωB97M-V": -114.1, "PBE0-D3(BJ)": -106.3, "r²SCAN-D4": -113.3, "LC-ωPBE-D3(BJ)": -114.4, "CCSD(T)": -110.7, "ωB97M-V in C-PCM": -108.2}, "energy_without_thermal_terms_by_ωB97M-V_kJ_per_mol": -104.5}, "starts_in_the_search": 10700, "series": ["M(OH)₂(H₂O)–NHM(OH)₂(H₂O), in which what changes is the element M", "Sc(OH)₂(H₂O)–NHSc(OH)₂(H₂O) with each etchant"], "structures_ang": {"the separate cluster": ["O 0.676 -2.477 -1.333", "Sc -0.095 -1.773 0.285", "O -0.111 -2.988 1.796", "O -2.043 -0.980 -0.039", "N 0.978 0.025 0.777", "Sc 0.235 1.814 -0.232", "O 0.861 1.651 -2.075", "O -1.761 1.523 -0.193", "O 0.796 3.400 0.752", "H 1.103 -3.301 -1.598", "H 0.309 -3.852 1.901", "H -2.039 0.060 -0.121", "H -2.617 -1.335 -0.735", "H 1.970 -0.083 0.538", "H 1.646 2.041 -2.483", "H -2.345 2.032 0.388", "H 0.958 0.181 1.791", "H 1.479 4.062 0.579"], "the reactants' complex": ["O 1.656 1.679 1.703", "Sc 2.185 0.283 0.079", "O 1.630 1.745 -1.186", "O 4.004 -0.093 0.675", "N 0.574 -0.914 0.909", "Sc -1.450 -0.087 0.535", "O -0.891 1.621 1.477", "O -2.492 -0.981 1.948", "O -1.787 -1.870 -0.829", "F -0.093 -1.462 -2.692", "O -3.403 0.739 -0.285", "O -0.809 0.740 -1.461", "O 2.162 -1.076 -1.640", "H 1.930 1.429 2.599", "H -1.132 -1.875 -1.591", "H 0.629 1.737 1.714", "H 4.831 0.396 0.567", "H 0.675 -0.977 1.926", "H -1.446 2.074 2.126", "H -3.184 -1.648 1.849", "H 0.612 -1.879 0.570", "H -1.737 -2.741 -0.408", "H 1.664 2.669 -0.901", "H -3.362 1.479 -0.912", "H -4.119 0.952 0.334", "H -0.576 -0.002 -2.078", "H 0.047 1.260 -1.392", "H 2.617 -1.927 -1.549", "H 1.266 -1.271 -2.085"], "saddle 1": ["O -1.190 0.438 -1.544", "Sc 0.025 1.664 -0.070", "O -1.648 1.533 1.088", "O -0.212 -3.460 1.903", "N 0.932 -0.002 1.079", "Sc 0.086 -1.964 0.639", "O 2.099 -2.883 0.382", "O -1.101 -2.120 -0.974", "O 1.033 3.146 0.740", "F 1.693 -1.359 -1.481", "O -1.596 -0.967 1.718", "O -0.740 3.217 -1.555", "O 1.583 1.130 -1.589", "H -0.931 0.548 -2.471", "H 2.234 -2.405 -0.494", "H -1.218 -0.562 -1.385", "H -1.706 0.026 1.501", "H 0.813 0.211 2.074", "H 2.154 -3.837 0.217", "H -1.985 -2.500 -0.864", "H 1.943 -0.008 0.918", "H 1.061 4.076 0.482", "H -1.693 2.077 1.886", "H -1.000 -3.467 2.464", "H -2.470 -1.375 1.631", "H -0.723 4.150 -1.290", "H -1.597 3.079 -1.990", "H 2.464 1.499 -1.427", "H 1.691 0.114 -1.588"], "intermediate 1": ["O -0.736 0.612 -1.759", "Sc -0.202 1.705 -0.083", "O -1.792 1.036 1.015", "O 1.067 -2.498 2.582", "N 1.132 0.161 0.775", "Sc 0.718 -1.990 0.687", "O -1.398 -1.481 1.160", "O -0.011 -1.789 -1.423", "O 0.383 3.234 1.084", "F 2.460 -2.540 -0.004", "O -0.184 -4.072 0.332", "O -1.413 3.352 -1.180", "O 1.541 2.363 -1.454", "H 0.626 -2.039 -2.109", "H -2.096 -1.939 0.670", "H -0.650 0.936 -2.665", "H -0.256 -4.387 -0.583", "H 1.232 0.399 1.767", "H -1.621 -0.476 1.126", "H -0.307 -0.817 -1.636", "H 2.068 0.307 0.383", "H 0.546 4.148 0.818", "H -1.973 1.425 1.882", "H 0.382 -2.462 3.263", "H 0.186 -4.812 0.839", "H -1.747 4.088 -0.644", "H -2.162 3.061 -1.723", "H 2.319 2.757 -1.030", "H 1.887 1.718 -2.091"], "saddle 2": ["O 1.000 -2.109 0.500", "Sc -0.214 -1.219 -0.887", "O -1.564 -2.631 -1.239", "O 1.710 -0.113 -1.305", "N -1.397 -0.432 0.805", "Sc 0.291 1.738 1.507", "O -1.373 1.103 2.842", "O 1.259 -0.134 2.164", "O -0.944 2.526 0.111", "F 0.768 3.131 2.746", "O 1.878 1.911 0.240", "O -1.006 0.682 -1.753", "O 0.410 -1.766 -3.011", "H 0.629 -2.871 0.967", "H -1.500 -3.295 -1.938", "H -1.563 -1.313 1.302", "H 0.114 -2.554 -3.493", "H -2.301 -0.192 0.387", "H -2.142 1.692 2.877", "H 2.197 -0.049 2.392", "H 1.824 0.717 -0.712", "H -1.858 2.712 0.372", "H 1.188 -0.950 1.543", "H 1.943 2.722 -0.284", "H -1.007 1.446 -1.081", "H -0.571 1.018 -2.551", "H -1.532 0.398 2.027", "H 1.267 -1.511 -3.387", "H 2.494 -0.659 -1.141"], "the products' complex": ["O 1.933 -0.642 0.078", "Sc -1.780 -0.766 1.184", "O -0.548 0.572 2.375", "O -2.084 0.752 -0.104", "N -3.002 -2.150 -0.214", "Sc 1.977 1.454 -0.654", "O 3.915 1.449 -0.154", "O 1.057 2.014 1.085", "O 0.027 0.873 -1.594", "F 1.906 3.220 -1.489", "O 2.606 0.574 -2.693", "O -0.169 -1.924 0.814", "O -3.031 -1.154 2.655", "H 2.646 -0.905 0.678", "H -0.086 0.220 3.150", "H -2.599 -2.201 -1.154", "H -3.647 -1.894 2.734", "H -3.060 -3.112 0.130", "H 4.490 2.191 -0.385", "H 0.804 2.942 1.184", "H 2.032 -0.100 -3.090", "H -0.830 0.861 -1.044", "H 1.102 -1.165 0.366", "H 3.504 0.208 -2.732", "H -0.198 1.247 -2.458", "H -0.224 -2.793 0.395", "H -3.967 -1.827 -0.330", "H 0.132 1.181 1.861", "H -2.907 0.875 -0.597"]}, "run_times": ["search by a learned potential (OrbMol-v2) plus a model of solvation (29 atoms): 1,079 s on 32 vCPUs (AMD EPYC).", "convergence of saddles, with the descents to their ends, by B3LYP-D4 in C-PCM water, in PySCF, 4 runs (29 atoms): 886 to 999 s each on 16 vCPUs (AMD EPYC, Intel Xeon).", "relaxation of the lowest candidates by B3LYP-D4 in C-PCM water, in PySCF, 6 runs (29 atoms): 300 to 690 s each on 16 vCPUs (AMD EPYC, Intel Xeon).", "search by a learned potential (OrbMol-v2) plus a model of solvation, 10 runs (11 to 29 atoms): 44 to 1,545 s each on 16 vCPUs (AMD EPYC).", "vibrations by B3LYP-D4 in C-PCM water, in PySCF, 6 runs (29 atoms): 769 to 1,301 s each on 32 vCPUs (AMD EPYC).", "def2-TZVPD single points in PySCF, in four functionals in SMD water, and in ωB97M-V also in C-PCM and a vacuum, 10 runs (29 atoms): 683 to 1,219 s each on 8 vCPUs (AMD EPYC, Intel Xeon).", "relaxation of the lowest candidates by B3LYP-D4 in C-PCM water, in PySCF (18 atoms): 319 s on 8 vCPUs (AMD EPYC).", "vibrations by B3LYP-D4 in C-PCM water, in PySCF (18 atoms): 409 s on 16 vCPUs (AMD EPYC).", "relaxation of the lowest candidates by B3LYP-D4 in C-PCM water, in PySCF, 8 runs (2 to 11 atoms): 12 to 139 s each on 4 vCPUs (AMD EPYC, Intel Xeon).", "vibrations by B3LYP-D4 in C-PCM water, in PySCF, 5 runs (2 to 11 atoms): 7 to 174 s each on 4 vCPUs (AMD EPYC, Intel Xeon).", "def2-TZVPD single points in PySCF, in four functionals in SMD water, and in ωB97M-V also in C-PCM and a vacuum, 6 runs (2 to 18 atoms): 11 to 588 s each on 4 vCPUs (AMD EPYC, Intel Xeon).", "search by a learned potential (OrbMol-v2) plus a model of solvation, 2 runs (2 to 9 atoms): 11 to 259 s each on 4 vCPUs (AMD EPYC)."]}